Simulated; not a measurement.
{"formula": "BaNi2In9", "space_group": "P6/mmm", "property": "plasma frequency and Fermi velocity", "method": {"name": "r²SCAN", "program": "The DFT code and BoltzTraP2 26.3.1", "known_error": "In our tests on 28 metals, its plasma frequencies missed the measured ones by 13% in the median and were mostly too high, most of all in the magnets Fe and FeSn, at 1.7 and 2.6 times the measured."}, "notes": ["BoltzTraP2 interpolated the bands from 176 irreducible k-points. The sums over the Fermi surface are at 300 K, without spin–orbit coupling. The plasma frequency is Drude's, unscreened. All electrons are taken to have one mean free path λ, which isn't calculated. Correlations that make electrons heavier are left out."], "values": {"plasma_frequency_eV": 3.92, "rms_fermi_velocity_1e5_m_per_s": 6.02, "resistivity_times_mean_free_path_1e-16_ohm_m2": 20.7, "lowest_plasma_frequency_eV": 3.83, "highest_plasma_frequency_eV": 4.1, "resistivity_times_mean_free_path_along_best_axis_1e-16_ohm_m2": 18.6, "resistivity_times_mean_free_path_along_worst_axis_1e-16_ohm_m2": 21.9}, "structure": {"cell": {"a": 8.74, "c": 4.364}, "sites": [["Ba", "1a", 0, 0, 0], ["Ni", "2c", "1/3", "2/3", 0], ["In", "3f", 0.5, 0, 0], ["In", "6m", 0.2094, 0.4188, 0.5]], "relaxed_in": "r²SCAN", "starting_structure": "a calculated one, made by putting other elements into a structure from the Materials Project or the Crystallography Open Database and relaxing it with the learned potential PET-OMat"}, "ground_state": {"method": "r²SCAN", "program": "dft", "energy_above_hull_meV_per_atom": 46, "magnetic_order": "none"}, "notes_on_the_results": {"notes": ["The plasma frequency is 3.83 eV in the ab plane and 4.10 along c, with a root mean square of 3.92. On their own k-mesh, these sums have 0.39 states per eV and atom at the Fermi level.", "The resistivity times λ is 21.9 × 10⁻¹⁶ Ω m² in the ab plane and 18.6 along c, with a harmonic mean of 20.7."]}, "run_times": {"this_property": ["r²SCAN single point with band energies (12 atoms, 225 k-points, bands at 36 k-points): 28 s on 4 vCPUs (Intel Xeon).", "r²SCAN single point with band energies, 4 runs (12 atoms, 225 k-points): from 14 s (bands at 80 k-points) to 24 s (bands at 320 k-points) on 16 vCPUs (AMD EPYC), summing to 75 s.", "BoltzTraP2, band interpolation and Boltzmann transport, 3 runs (12 atoms): from 7 s (9 bands, 36 irreducible k-points) to 9 s (8 bands, 80 irreducible k-points) on 4 vCPUs (AMD EPYC), summing to 24 s.", "Together these used 23 vCPU-minutes."]}}